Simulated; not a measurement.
{"formula": "Li5Tl2", "space_group": "R-3m", "property": "Bader charges", "method": {"name": "r²SCAN, with Bader's analysis of the density", "program": "our DFT code", "known_error": "In our tests on over 100 crystals, our DFT code's and VASP's mean charges of an element differed by 0.01 e in the median, and by about 0.3 e at most, in perchlorates, where our DFT code's match a calculation with all the electrons."}, "notes": ["A Bader charge is not an oxidation state: in a salt it's usually smaller, and in an alloy it also counts how the atoms share the space.", "Our own script averages the atoms' charges, and gives any maximum of the density on a bond between two like atoms of a non-metal or metalloid to those atoms.", "Electrons between the atoms, as in an electride, count as an atom's unless the density has a maximum there.", "The values leave out spin–orbit coupling."], "structure": {"cell": {"a": 4.698, "c": 20.353}, "sites": [["Li", "3a", 0, 0, 0], ["Li", "6c", 0, 0, 0.146], ["Li", "6c", 0, 0, 0.2875], ["Tl", "6c", 0, 0, 0.4258]], "relaxed_in": "r²SCAN", "starting_structure": "a measured one from the Crystallography Open Database"}, "values": {"mean_charges_e": {"Li": 0.85, "Tl": -2.12}, "mean_basin_volumes_Å3": {"Li": 4.1, "Tl": 54.6}}, "ground_state": {"method": "r²SCAN", "program": "our DFT code", "energy_above_hull_meV_per_atom": 0, "magnetic_order": "none"}, "run_times": {"this_property": ["Our DFT code, r²SCAN single point with Bader charges (7 atoms, 864 k-points): 9 s on 4 vCPUs (AMD EPYC)."]}}